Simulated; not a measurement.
{"film": "amorphous In–Ga–Zn oxide (In:Ga:Zn = 1:3:2)", "defect": "one added H", "series": "Added H atoms in amorphous In–Ga–Zn oxide (In:Ga:Zn = 1:3:2), from site to site", "method": "Plane-wave PAW DFT in our DFT code, at the one k-point (¼, ¼, ¼) and at the film's own fixed lattice. r²SCAN found the structures, with the middle of a smooth cutoff at 330 eV in the searches and then at 540 eV. HSE06, DD-PBE0 and HISS are single points at those structures, at 510 eV. DD-PBE0 has 1/ε∞ = 0.294 of exact exchange, by the film's calculated ε∞, and HISS is a double range-separated hybrid. An even number of electrons was relaxed without spin, and then tested for a lower magnetic state in r²SCAN, but in the hybrids only at saddles with a narrow gap. \"HSE06, relaxed\" is no single point, but has each structure converged again in HSE06. At each charge DFT relaxed starting structures about the site, and for a full shell that stayed there a learned potential proposed more. The lowest form at the site was taken, which needn't be the lowest in the cell. Where hops were searched, it then settled, step by step, into any lower minimum that it reaches with its electrons kept, either over less than 0.2 eV or, if that minimum is no hop away, by a way no higher than its lowest hop. Values are for the settled form unless they say otherwise. H was searched throughout one sphere, of radius 3.5 Å about an O, so its forms lie at different places. At +1 it's a hydroxyl. At −1 it was searched as H⁻ on metal, and separately as a hydroxyl beside two electrons that metals trap within 4.2 Å of the H, and a level takes the lower of those in each method unless it says otherwise. That second search mostly began by drawing two metals together as the O between them made way. It had no learned potential, hops or settling, so how fast its form arises is unknown, and charge 0 wasn't started from it. A hop moves an O or H by over 1.5 Å to another site, or changes what an H is bonded to. It keeps any trapped electrons at every minimum and saddle on its way, and in r²SCAN has a barrier back of at least 0.15 eV. Its barrier is r²SCAN's highest saddle over the start, with no zero-point energy or correction for images. Where it has several, those within 0.1 eV of that one were tested too, and some lower ones, as where its prefactor is large. Its rate adds the waiting time over any of them that lengthens the wait by a quarter or more in some method. An untested one may still be the slowest. A rate is along that one way, and counts no time in any minimum but the start. A hop's end may fall further. A single hop may be undone, so these aren't the activation energies of diffusion. Climbing-image nudged elastic bands (NEBs) ran towards the likeliest neighbouring minima. A saddle was sought at each hump, and any that converged was relaxed down both sides, until saddles, or NEBs with no hump, joined the two ends, or a few rounds had run. The lowest hops found are given, with each sort of end in turn. Rates are from harmonic transition-state theory with quantum modes and no thermal expansion, times Skodje and Truhlar's tunnelling factor for a parabolic barrier. A prefactor is one saddle's rate divided by exp(−barrier/kT), so it includes the zero-point energy, which the barrier leaves out. Every method's rate has r²SCAN's prefactor, in which any other mode within 15 cm⁻¹ of zero counts as 15. The modes are the whole cell's, at the lower cutoff. Structures and charges are r²SCAN's. In, Ga and Zn count as bonded to O within 2.65, 2.35 and 2.5 Å, and to H within 2.45, 2.2 and 2.25. A bond to O is broken or made if it passes that by 0.15 Å on both sides. Coordinates are in Å from the O, the vacant site, the H or the middle of two H.", "film's_making": "The film is modelled by 8 cubic, periodic and stoichiometric cells of 168 atoms, with no surface and no hydrogen of their own. A learned potential cooled each from a melt, at 10 K/ps from 1,900 to 700 K, at no pressure. r²SCAN relaxed the cells to zero pressure, though a cube keeps a shear stress of about 1 GPa, and aged them: it put a vacancy (neutral, and +2) or a proton at each O, or a hydride beside each metal atom, relaxed, undid that and relaxed again, and kept any form that was over 0.04 eV lower with no O–O or metal–metal bond. A wider search can still find lower ones. A sputtered or ALD film isn't made so, and its structure may differ.", "known_errors": "At 34 sites r²SCAN's search was repeated with twice the effort and another seed. Of their 50 lowest barriers, 37 stayed within 0.05 eV. The rest moved by a median of 24%, and three several-fold, mostly as the defect began in another form. At the full cutoff and with opposite finite differences, 12 hops' r²SCAN prefactors moved by 0.08 of a decade (root mean square; 20%), but the harmonic approximation itself wasn't tested. Converged again in cells eight times as large, in r²SCAN at the lower cutoff, 61 barriers moved by 0.10 eV (root mean square; 12% of their mean), and most where the defect rearranges the film widely. Nine more had saddles whose filled level lay over r²SCAN's conduction edge or within 0.3 eV of it, and at least four of those ionised. Even with their electrons kept at the defect, the nine fell by 25% on average (17% in HSE06 at those structures), and two by over 75%. At the same structures, 31 r²SCAN barriers differed in VASP by 0.05 eV (root mean square; 6%). Against the RPA at the same structures, 36 barriers of defects with H were on average 12% lower in r²SCAN, and 7 to 8% in HSE06 and DD-PBE0, while HISS's scattered by 12%. For 24 of bare vacancies, the root mean square difference was 5% in HSE06 and DD-PBE0, 10% in r²SCAN and 14% in HISS. ", "lab_check": "We found no measurement of single hops in a film, or of H⁻'s, so only H⁺'s long-range diffusion was tested. For H⁺ in crystalline In₂O₃, HSE06's diffusivity at 450 °C was 6 times the measured one, within our bar of 30 times, but its activation energy was 44% (0.21 eV) too high, which misses our bar of 25%. In amorphous InGaZnO₄, HSE06's diffusivity (a geometric mean of eight cells) was off from four measured ones by a factor of 12 (from the logarithms' root mean square), within the bar of 30, being about 12 times too low at 100 °C and 19 times too high at 400. Its activation energy was 54% (0.44 eV) over the slope through those four, which misses the bar of 25%, and the other methods' were 46 to 68% over. The search was widened after the first comparison, in which HSE06 had a factor of 14 and 61%. The four are from one study, by way of a later paper's figure, of films rich in H whose ratio we took to be 1:1:1, and don't lie on one line: deuterium's slope up to 200 °C is 0.89 eV, and H's from 300 °C is 1.29. In crystalline ZnO, where we set no bar as measured slopes disagree, HSE06's diffusivity at 300 °C was about 85 times two measured ones, which traps may lower. Models of films' anneals and transistors' drift that were built on like calculations have missed their tests against measurements.", "cell": {"atoms": "In12 Ga36 Zn24 O96", "side_Å": 12.81, "film's_density_g/cm³": 5.48}, "site": "cell 2, site 142, an O that was chosen at random, apart from its cell's others", "charges": [{"charge": "+1", "start": {"hydrogen_is": "a hydroxyl", "hydrogen": [{"nearest_O_Å": 1.0, "next_O_Å": 1.54, "between_those_O_Å": 2.53, "nearest_O's_metals": "Zn at 2.00 Å (4 O), Zn at 2.06 Å (4 O), In at 2.26 Å (5 O)", "Bader_charge_e": 0.62}]}, "search": "13 relaxations at neighbouring places, 26 NEBs and 29 saddles", "hops": [{"hop": "the proton moves to another O", "saddles_on_the_way": 3, "H_moves_Å": [3.69], "film's_change": {"furthest_move": "O by 0.88 Å", "move_over_0.5_Å": "1 O and 1 Ga", "bonds_broken": "2 Ga–O", "bonds_made": "1 Ga–O"}, "saddle": {"its_unstable_mode_moves_most": "H", "hydrogen": [{"nearest_O_Å": 1.101, "next_O_Å": 1.37, "between_those_O_Å": 2.41, "nearest_O's_metals": "Ga at 1.90 Å (4 O), Ga at 1.92 Å (5 O), Zn at 2.30 Å (4 O)", "Bader_charge_e": 0.62}], "atoms_within_3.5_Å_of_the_moving_H_xyz": "H 0.00 0.00 0.00; O -0.48 -0.97 -0.21; O 0.72 0.90 0.73; Zn 1.27 -0.83 1.27; Ga -2.18 -0.32 -0.82; O -2.17 1.01 0.87; Zn 1.59 1.92 -0.73; Ga -0.38 -2.50 -1.33; O -1.73 0.72 -2.29; In -0.68 2.43 1.60; O -0.11 2.87 -1.07; O 2.23 0.79 -2.19; O 1.01 -2.71 1.65; Zn -2.24 0.04 2.65", "imaginary_wavenumber_cm⁻¹": 273}, "end": {"hydrogen_is": "a hydroxyl", "hydrogen": [{"nearest_O_Å": 0.977, "next_O_Å": 2.35, "between_those_O_Å": 3.27, "nearest_O's_metals": "Ga at 1.95 Å (4 O), Ga at 2.07 Å (5 O), Zn at 2.10 Å (4 O)", "Bader_charge_e": 0.61}]}, "end_over_the_start_eV": {"r²SCAN": 0.82, "HSE06": 0.89, "DD-PBE0": 0.9, "HISS": 0.88, "HSE06, relaxed": 0.89}, "barrier_eV": {"r²SCAN": 1.02, "HSE06": 1.05, "DD-PBE0": 1.06, "HISS": 1.05, "HSE06, relaxed": 1.05}, "barrier's_range_across_methods": {"eV": 0.04, "percent_of_their_mean": 4}, "zero-point_change_eV": -0.09, "rates": {"100 °C": {"prefactor_THz": 240.0, "log10_of_the_rate_per_second": {"r²SCAN": 0.6, "HSE06": 0.2, "DD-PBE0": 0.0, "HISS": 0.2, "HSE06, relaxed": 0.3}, "range_in_decades": 0.5, "H's_rate_over_D's": 2.3}, "250 °C": {"prefactor_THz": 130.0, "log10_of_the_rate_per_second": {"r²SCAN": 4.3, "HSE06": 4.0, "DD-PBE0": 3.9, "HISS": 4.0, "HSE06, relaxed": 4.0}, "range_in_decades": 0.4, "H's_rate_over_D's": 1.8}, "400 °C": {"prefactor_THz": 93.0, "log10_of_the_rate_per_second": {"r²SCAN": 6.3, "HSE06": 6.1, "DD-PBE0": 6.0, "HISS": 6.1, "HSE06, relaxed": 6.1}, "range_in_decades": 0.3, "H's_rate_over_D's": 1.6}}}, {"hop": "the proton moves to another O", "saddles_on_the_way": 3, "H_moves_Å": [2.42], "film's_change": {"furthest_move": "Zn by 1.41 Å", "move_over_0.5_Å": "1 Zn, 1 O and 1 Ga", "bonds_broken": "2 Ga–O and 1 Zn–O", "bonds_made": "1 Ga–O and 2 Zn–O"}, "saddle": {"its_unstable_mode_moves_most": "H", "hydrogen": [{"nearest_O_Å": 1.219, "next_O_Å": 1.26, "between_those_O_Å": 2.48, "nearest_O's_metals": "Ga at 1.87 Å (4 O), In at 2.08 Å (6 O)", "Bader_charge_e": 0.62}], "atoms_within_3.5_Å_of_the_moving_H_xyz": "H 0.00 0.00 0.00; O 0.86 0.83 -0.27; O -0.86 -0.86 0.30; Zn -1.41 -1.08 -1.61; In 1.60 1.18 1.64; O 0.33 -0.16 2.73; O -2.28 0.74 -1.41; In -2.54 0.34 1.16; O -1.63 2.17 0.89; Ga 1.00 2.55 -0.99; Zn -0.71 -2.83 0.58; O 0.18 -1.45 -2.67; O 2.66 -1.48 -0.89; Ga -1.99 2.47 -0.87; O 2.91 -0.54 1.79; Ga 2.66 -2.06 0.85; O 1.10 -2.88 1.62", "imaginary_wavenumber_cm⁻¹": 1018}, "end": {"hydrogen_is": "a hydroxyl", "hydrogen": [{"nearest_O_Å": 0.972, "next_O_Å": 2.26, "between_those_O_Å": 3.12, "nearest_O's_metals": "Ga at 1.92 Å (4 O), In at 2.13 Å (6 O)", "Bader_charge_e": 0.61}]}, "end_over_the_start_eV": {"r²SCAN": 0.85, "HSE06": 0.91, "DD-PBE0": 0.92, "HISS": 0.92, "HSE06, relaxed": 0.9}, "barrier_eV": {"r²SCAN": 1.11, "HSE06": 1.15, "DD-PBE0": 1.18, "HISS": 1.23, "HSE06, relaxed": 1.15}, "barrier's_range_across_methods": {"eV": 0.12, "percent_of_their_mean": 10}, "zero-point_change_eV": -0.14, "rates": {"100 °C": {"prefactor_THz": 940.0, "log10_of_the_rate_per_second": {"r²SCAN": 0.0, "HSE06": -0.6, "DD-PBE0": -0.9, "HISS": -1.7, "HSE06, relaxed": -0.6}, "range_in_decades": 1.6, "H's_rate_over_D's": 5.0}, "250 °C": {"prefactor_THz": 260.0, "log10_of_the_rate_per_second": {"r²SCAN": 3.7, "HSE06": 3.3, "DD-PBE0": 3.1, "HISS": 2.6, "HSE06, relaxed": 3.3}, "range_in_decades": 1.2, "H's_rate_over_D's": 3.0}, "400 °C": {"prefactor_THz": 140.0, "log10_of_the_rate_per_second": {"r²SCAN": 5.8, "HSE06": 5.5, "DD-PBE0": 5.3, "HISS": 4.9, "HSE06, relaxed": 5.5}, "range_in_decades": 0.9, "H's_rate_over_D's": 2.4}}}, {"hop": "the proton moves to another O", "saddles_on_the_way": 3, "H_moves_Å": [3.27], "film's_change": {"furthest_move": "O by 0.87 Å", "move_over_0.5_Å": "1 O and 2 Ga", "bonds_broken": "3 Ga–O", "bonds_made": "1 Ga–O"}, "saddle": {"its_unstable_mode_moves_most": "H", "hydrogen": [{"nearest_O_Å": 1.149, "next_O_Å": 1.34, "between_those_O_Å": 2.42, "nearest_O's_metals": "Zn at 2.00 Å (4 O), In at 2.25 Å (5 O), In at 2.36 Å (5 O)", "Bader_charge_e": 0.6}], "atoms_within_3.5_Å_of_the_moving_H_xyz": "H 0.00 0.00 0.00; O -1.10 0.16 0.28; O 1.32 0.20 0.20; In 0.15 1.81 1.16; O 0.44 -2.02 -1.07; Zn 1.82 -1.66 0.26; Zn -1.38 -0.84 1.99; Ga -1.18 -1.43 -1.80; Zn 2.31 0.97 -1.37; O 0.76 2.02 -1.89; O -0.85 -0.19 -3.10; In -2.93 1.52 -0.37; O 0.16 -1.90 2.74; O -1.78 2.75 1.10", "imaginary_wavenumber_cm⁻¹": 801}, "end": {"hydrogen_is": "a hydroxyl", "hydrogen": [{"nearest_O_Å": 0.975, "next_O_Å": 2.01, "between_those_O_Å": 2.98, "nearest_O's_metals": "Zn at 2.02 Å (4 O), In at 2.17 Å (5 O), In at 2.57 Å (6 O)", "Bader_charge_e": 0.58}]}, "end_over_the_start_eV": {"r²SCAN": 0.88, "HSE06": 0.84, "DD-PBE0": 0.81, "HISS": 0.69, "HSE06, relaxed": 0.84}, "barrier_eV": {"r²SCAN": 1.13, "HSE06": 1.09, "DD-PBE0": 1.07, "HISS": 1.0, "HSE06, relaxed": 1.08}, "barrier's_range_across_methods": {"eV": 0.13, "percent_of_their_mean": 12}, "zero-point_change_eV": -0.08, "rates": {"100 °C": {"prefactor_THz": 170.0, "log10_of_the_rate_per_second": {"r²SCAN": -1.1, "HSE06": -0.4, "DD-PBE0": -0.3, "HISS": 0.7, "HSE06, relaxed": -0.4}, "range_in_decades": 1.8, "H's_rate_over_D's": 3.9}, "250 °C": {"prefactor_THz": 75.0, "log10_of_the_rate_per_second": {"r²SCAN": 3.0, "HSE06": 3.4, "DD-PBE0": 3.5, "HISS": 4.2, "HSE06, relaxed": 3.4}, "range_in_decades": 1.3, "H's_rate_over_D's": 2.6}, "400 °C": {"prefactor_THz": 49.0, "log10_of_the_rate_per_second": {"r²SCAN": 5.2, "HSE06": 5.6, "DD-PBE0": 5.7, "HISS": 6.2, "HSE06, relaxed": 5.6}, "range_in_decades": 1.0, "H's_rate_over_D's": 2.1}}}]}, {"charge": "−1", "start": {"hydrogen_is": "H on metal", "hydrogen": [{"nearest_O_Å": 2.56, "its_metals": "In at 1.80 Å (4 O), Zn at 2.19 Å (4 O)", "Bader_charge_e": -0.39}]}, "search": "42 relaxations at neighbouring places, 19 NEBs and 30 saddles", "hops": [{"hop": "H moves among the metals", "saddles_on_the_way": 1, "at_the_highest": "a rearrangement on the way", "H_moves_Å": [1.69], "film's_change": {"furthest_move": "O by 1.85 Å", "move_over_0.5_Å": "2 O", "bonds_broken": "1 In–O and 2 Ga–O", "bonds_made": "2 In–O"}, "saddle": {"its_unstable_mode_moves_most": "O", "hydrogen": [{"nearest_O_Å": 2.323, "its_metals": "Zn at 1.74 Å (4 O), In at 1.78 Å (4 O)", "Bader_charge_e": -0.38}], "moving_O's_metals": "Zn at 1.81 Å (4 O), Zn at 1.87 Å (4 O)", "atoms_within_3.5_Å_of_the_moving_O_xyz": "O 0.00 0.00 0.00; Zn -0.54 -1.73 -0.05; Zn 0.02 0.98 -1.60; O 0.50 1.11 2.39; O 1.53 -1.79 1.35; H -2.19 0.05 1.71; O 1.47 2.24 -1.01; Ga 0.97 -0.61 2.66; Ga 2.85 -0.87 0.40; In 1.69 2.27 1.07; In -2.39 1.65 0.95; O -2.16 -2.02 -1.08; O 0.62 -0.09 -3.13; O -1.68 1.93 -1.94; O 2.98 -0.29 -1.36; O 3.08 0.67 1.31", "imaginary_wavenumber_cm⁻¹": 118}, "end": {"hydrogen_is": "H on metal", "hydrogen": [{"nearest_O_Å": 2.426, "its_metals": "Zn at 1.69 Å (4 O), In at 1.82 Å (5 O)", "Bader_charge_e": -0.42}]}, "end_over_the_start_eV": {"r²SCAN": 0.36, "HSE06": 0.4, "DD-PBE0": 0.4, "HISS": 0.36, "HSE06, relaxed": 0.41}, "barrier_eV": {"r²SCAN": 0.71, "HSE06": 0.76, "DD-PBE0": 0.77, "HISS": 0.72, "HSE06, relaxed": 0.77}, "barrier's_range_across_methods": {"eV": 0.06, "percent_of_their_mean": 8}, "zero-point_change_eV": 0.04, "rates": {"100 °C": {"prefactor_THz": 1.8, "log10_of_the_rate_per_second": {"r²SCAN": 2.6, "HSE06": 1.9, "DD-PBE0": 1.9, "HISS": 2.6, "HSE06, relaxed": 1.8}, "range_in_decades": 0.8, "H's_rate_over_D's": 0.7}, "250 °C": {"prefactor_THz": 2.7, "log10_of_the_rate_per_second": {"r²SCAN": 5.6, "HSE06": 5.1, "DD-PBE0": 5.0, "HISS": 5.5, "HSE06, relaxed": 5.0}, "range_in_decades": 0.6, "H's_rate_over_D's": 0.8}, "400 °C": {"prefactor_THz": 3.3, "log10_of_the_rate_per_second": {"r²SCAN": 7.2, "HSE06": 6.8, "DD-PBE0": 6.8, "HISS": 7.2, "HSE06, relaxed": 6.7}, "range_in_decades": 0.4, "H's_rate_over_D's": 0.9}}}, {"hop": "from H on metal to a hydroxyl", "saddles_on_the_way": 1, "H_moves_Å": [2.31], "film's_change": {"furthest_move": "O by 0.54 Å", "move_over_0.5_Å": "1 O", "bonds_broken": "1 In–O"}, "saddle": {"its_unstable_mode_moves_most": "H", "hydrogen": [{"nearest_O_Å": 1.484, "its_metals": "In at 1.77 Å (3 O), Zn at 2.11 Å (4 O)", "Bader_charge_e": -0.03}], "atoms_within_3.5_Å_of_the_moving_H_xyz": "H 0.00 0.00 0.00; O -1.31 -0.45 -0.54; In 0.43 1.50 0.83; Zn -1.16 -1.12 1.37; O 0.62 -2.34 -1.45; Ga -1.09 -1.65 -2.05; O -1.59 2.38 0.62; O 1.11 1.57 -2.32; In -2.71 1.12 -0.87; O 0.32 -2.22 2.24; Zn 2.35 -2.25 -0.58; O -1.72 0.28 2.86; O 1.51 3.08 0.08", "imaginary_wavenumber_cm⁻¹": 975}, "end": {"hydrogen_is": "a hydroxyl", "hydrogen": [{"nearest_O_Å": 0.972, "next_O_Å": 2.22, "between_those_O_Å": 3.12, "nearest_O's_metals": "Ga at 1.96 Å (5 O), In at 2.20 Å (6 O), Zn at 2.49 Å (4 O)", "Bader_charge_e": 0.55}], "trapped_electrons": {"of_the_highest_filled_level": "In with 3 O has 27% (and gains 0.84 e), Zn with 4 O has 14% (and gains 0.22 e)", "closest_of_those_metals": "In–Zn at 2.64 Å, against 3.08 in the perfect film"}}, "end_over_the_start_eV": {"r²SCAN": -0.08, "HSE06": -0.16, "DD-PBE0": -0.14, "HISS": -0.06, "HSE06, relaxed": -0.16}, "barrier_eV": {"r²SCAN": 0.88, "HSE06": 0.87, "DD-PBE0": 0.89, "HISS": 0.96, "HSE06, relaxed": 0.88}, "barrier's_range_across_methods": {"eV": 0.1, "percent_of_their_mean": 11}, "zero-point_change_eV": -0.03, "rates": {"100 °C": {"prefactor_THz": 21.0, "log10_of_the_rate_per_second": {"r²SCAN": 1.4, "HSE06": 1.6, "DD-PBE0": 1.3, "HISS": 0.3, "HSE06, relaxed": 1.5}, "range_in_decades": 1.3, "H's_rate_over_D's": 2.1}, "250 °C": {"prefactor_THz": 14.0, "log10_of_the_rate_per_second": {"r²SCAN": 4.6, "HSE06": 4.8, "DD-PBE0": 4.6, "HISS": 3.9, "HSE06, relaxed": 4.7}, "range_in_decades": 0.9, "H's_rate_over_D's": 1.7}, "400 °C": {"prefactor_THz": 12.0, "log10_of_the_rate_per_second": {"r²SCAN": 6.5, "HSE06": 6.6, "DD-PBE0": 6.4, "HISS": 5.9, "HSE06, relaxed": 6.5}, "range_in_decades": 0.7, "H's_rate_over_D's": 1.5}}}]}], "note_on_the_runs": "A run of rough relaxations has up to four, with the time of all and the steps of the longest.", "run_times": ["rough r²SCAN relaxations of a search, in our DFT code, 16 runs (169 atoms): 71 to 530 s each on 8 vCPUs (AMD EPYC, Intel Xeon).", "rough r²SCAN bands, with their saddles and descents, in our DFT code, 45 runs (169 atoms): 132 to 2,526 s each on 8 vCPUs (AMD EPYC, Intel Xeon).", "r²SCAN saddle search and single point, in our DFT code, 5 runs (169 atoms): 243 to 328 s each on 8 vCPUs (AMD EPYC, Intel Xeon).", "single points in HSE06, DD-PBE0, HISS, with the search for lower states, in our DFT code, 10 runs (169 atoms): 38 to 57 s each on one H200.", "HSE06 saddle search and single point, in our DFT code, 5 runs (169 atoms): 28 to 32 s each on one H200.", "r²SCAN relaxation and single point, in our DFT code, 5 runs (169 atoms): 139 to 302 s each on 8 vCPUs (AMD EPYC).", "HSE06 relaxation and single point, in our DFT code, 5 runs (169 atoms): 21 to 27 s each on one H200.", "the whole cell's rough r²SCAN force constants, by finite differences, in our DFT code, 5 runs (169 atoms): 155 to 214 s each on one H200.", "the whole cell's rough r²SCAN force constants, by finite differences, in our DFT code, 3 runs (169 atoms): 181 to 202 s each on one H100.", "single points in r²SCAN, HSE06, DD-PBE0, HISS, with the search for lower states, in our DFT code, 3 runs (169 atoms): 48 to 69 s each on one H100."]}